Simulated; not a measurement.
{"formula": "CsNa2Au3Sb2", "space_group": "R-3m", "property": "refractive index and optical absorption", "method": {"name": "r²SCAN with spin–orbit coupling, by independent particles, with the shift that would give HSE06's gap without the coupling, and without excitons, local fields or phonons", "program": "dft"}, "notes": ["Optical spectrum by independent particles, in the DFT code with r²SCAN and spin–orbit coupling, on the structure that r²SCAN+rVV10 relaxed, without excitons, local fields or phonons. Each transition is smeared by 0.1 eV, which limits how well an onset is placed.", "The remaining notes are on the crystal's structure and ground state.", "The ground state's two gaps alone don't show whether spin–orbit coupling has inverted the bands.", "Without spin–orbit coupling, a narrow gap in r²SCAN+rVV10 of a compound of Sb, Te, Hg or Tl can be too wide as well as too narrow.", "With spin–orbit coupling a gap in r²SCAN+rVV10 is usually too narrow, unless the bands are inverted, so it needn't be nearer the real one than the gap without."], "caution": "Some of these results are doubtful; see the notes after them.", "values": {"refractive_index_at_589_nm": null, "onset_of_direct_absorption_at_1_per_μm_eV": null}, "structure": {"cell": {"a": 5.943, "c": 21.795}, "sites": [["Cs", "3a", 0, 0, 0], ["Na", "6c", 0, 0, 0.4246], ["Au", "9d", 0.5, 0, 0.5], ["Sb", "6c", 0, 0, 0.2616]], "relaxed_in": "r²SCAN+rVV10", "starting_structure": "a calculated one, made by putting other elements into a structure from the Materials Project or the Crystallography Open Database and relaxing it with the learned potential PET-OMat"}, "ground_state": {"method": "r²SCAN+rVV10", "program": "dft", "energy_above_hull_meV_per_atom": 16, "magnetic_order": "none"}, "notes_on_the_results": {"notes": ["Since the unshifted direct gap with the coupling is so narrow, none of the figures in these notes is given as a value.", "Every transition is moved up by 0.16 eV, which without the coupling would make the least direct gap 0.58 eV, as in HSE06. The coupling narrows r²SCAN's least direct gap by 0.33 eV, to 0.09 eV, which the shift makes 0.25 eV. The band gap is taken as 0.25 eV too, since the change in r²SCAN's would leave the one in HSE06 at 0.27 eV, above that direct gap.", "Averaged over polarisations, absorption reaches 1 per μm (10⁴ cm⁻¹) at 0.25 eV, which is at the band gap of 0.25 eV, and 10 per μm at 1.19 eV. At 589 nm (2.10 eV) it is 55 per μm.", "Some polarisation reaches 1 per μm at 0.25 eV, and at 0.94 eV all of them do, a spread of 0.69 eV. By axis, it is first reached at 0.25 eV across c and 0.94 eV along c. In between, the strongest absorption falls back to 1.7 per μm, at 0.47 eV.", "Up to 7 eV, the mean ε₂, smoothed by 0.1 eV, has a peak of 19 at 2.0 eV.", "With the ions held, the mean permittivity is 21.37 in the static limit, for a long-wave index of 4.62 and a birefringence of 1.317. At 589 nm the mean refractive index is 3.53 (3.35 across c and 4.07 along c), with a birefringence of 0.728. That photon's energy lies above the direct gap, so the index there is the real part of a complex one, and can change fast with the wavelength. The mean index doesn't rise from 656 nm to 486, where it is 4.18 and 2.68, so it has no Abbe number.", "Sunlight (AM1.5G) offers 69.0 mA/cm² above the band gap of 0.25 eV, of which a film 500 nm thick on a mirror, with no reflection at its front, absorbs 67.7. With only the radiative loss of a perfect absorber with that gap, the film's efficiency would be 3.0%.", "Without the coupling, by the same functional and shift, absorption would reach 1 per μm at 0.58 eV, which is at its band gap of 0.58 eV; the spread between polarisations would be 0.40 eV; at 589 nm the absorption would be 49 per μm and the index 4.02; the film's efficiency would be 17.8%.", "The shift exceeds the unshifted direct gap with the coupling, so the strength of the absorption near the edge is uncertain. With the coupling the unshifted direct gap is under 0.15 eV. In this sum one k-point at so narrow a gap stands for its whole cell of the mesh, or is missed, so the absorption near the edge and the permittivity can be out several times over."], "on_the_method": {"known_error": "Our tests don't cover a spectrum that fails its checks."}}, "run_times": {"this_property": ["r²SCAN single point, 2 runs (8 atoms): 4 s (50 k-points) and 5 s (196 k-points) on 4 vCPUs (AMD EPYC).", "r²SCAN single point with band energies, 2 runs (8 atoms, 128 k-points): 11 s (bands at 90 k-points) and 18 s (bands at 51 k-points) on 4 vCPUs (AMD EPYC).", "HSE06 single point with band energies (8 atoms, 108 k-points, bands at 3 k-points): 27 s on 16 vCPUs (AMD EPYC).", "r²SCAN+SOC single point with band energies (8 atoms, 108 k-points, with a search for the band edges over many further k-points): 11 s on 16 vCPUs (AMD EPYC).", "r²SCAN+SOC ground state and band symmetries (8 atoms, 6×6×6 k-mesh): 45 s on 16 vCPUs (AMD EPYC).", "r²SCAN+SOC single point with independent-particle optics (8 atoms, 196 k-points, 5,292-point k-mesh for the optics, 196 bands): 6.9 min on 16 vCPUs (AMD EPYC).", "r²SCAN single point with independent-particle optics (8 atoms, 196 k-points, 5,292-point k-mesh for the optics, 98 bands): 60 s on 16 vCPUs (AMD EPYC).", "r²SCAN single point with independent-particle optics (8 atoms, 196 k-points, 98 bands, k·p interpolation between the k-points): 23 s on 4 vCPUs (AMD EPYC).", "Together these used 2.5 vCPU-hours."]}}